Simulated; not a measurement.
{"formula": "TiPO4", "space_group": "Cmcm", "property": "vacancy", "of": {"defect": "P vacancy", "charge": 0}, "method": {"name": "r²SCAN+U (U = 1.4 eV on Ti) supercell, relaxed in a fixed cell", "program": "dft", "known_error": ""}, "notes": ["It is in an antiferromagnetic supercell of 96 atoms that repeats every 11.0 Å.", "No start put an electron or a hole on a chosen atom, so a lower state in which one is trapped may have been missed.", "In the compound the chemical potential of P is at most its element's, and wherever it is lower, the vacancy costs less by as much.", "Only the neutral defect was calculated, though in a crystal with a gap a charged one may cost less.", "The remaining notes are on the crystal's structure and ground state.", "r²SCAN+U can choose the wrong magnetic order, or give one to a crystal that really has none.", "A U can give moments to a compound with one d electron that really has none, as it does the metal SrVO₃, and VO₂, whose ions really pair."], "caution": "Some of these results are doubtful; see the notes after them.", "structure": {"cell": {"a": 5.305, "b": 7.932, "c": 6.434}, "sites": [["Ti", "4a", 0, 0, 0], ["P", "4c", 0, 0.3496, 0.25], ["O", "8f", 0, 0.2423, 0.0541], ["O", "8g", 0.2411, 0.4617, 0.25]], "relaxed_in": "r²SCAN+U (U = 1.4 eV on Ti)", "starting_structure": "a measured one from the Crystallography Open Database"}, "values": {"formation_energy_with_its_atom_put_in_its_element_eV": 5.93, "the_same_with_no_atom_moved_eV": 14.04, "element_as": "black P (space group Cmce; measured enthalpies usually start from red P or else from white P, which lies higher)", "change_of_net_moment_muB": 1.0}, "ground_state": {"method": "r²SCAN+U", "program": "dft", "energy_above_hull_meV_per_atom": 0, "magnetic_order": "antiferromagnetic"}, "notes_on_the_results": {"notes": ["Those differ slightly, which adds to the error of any difference between the runs, and can by itself fail a check.", "Relaxing moves the nearest atoms: 4 O by 0.17 to 0.36 Å outwards. The only distance that shortens by 0.4 Å or more, to under 3.6 Å, is O–Ti, from 2.14 to 1.68 Å.", "The crystal's gap in r²SCAN+U is 2.18 eV, and the vacancy leaves 1.0 electrons in it, about 0.3 eV above the valence band, and 10.0 empty states in it, about 1.5 eV above the valence band (from 1.2 to 1.7 eV in this cell).", "A learned potential (PET-OMat) gave DFT its first guess, and found no other low minimum by pushing the atoms around this vacancy. From the undistorted crystal, DFT reached the same energy. Seven further starting structures for DFT had a new bond or two between the vacancy's anions, or one anion moved into the empty site. Those gave no clearly lower form. Also relaxed: the same site from a starting structure with bonded anions, 0.09 eV higher (its largest move is O's 0.34 Å, its shortest new contact is O–Ti at 1.68 Å and its highest filled level lies about 0.4 eV above the valence band); the same site from a starting structure with bonded anions, 2.02 eV higher (its largest move is O's 0.70 Å, its shortest new contact is O–O at 1.36 Å and its highest filled level lies about 0.3 eV above the valence band); the same site from a starting structure with bonded anions, 2.05 eV higher (its largest move is O's 0.70 Å, its shortest new contact is O–O at 1.36 Å and its highest filled level lies about 0.4 eV above the valence band); the same site from a starting structure with bonded anions, 3.59 eV higher; the same site from a starting structure with an anion in the empty site, 3.81 eV higher; the same site from a starting structure with bonded anions, 7.41 eV higher."]}, "run_times": {"this_property": ["The learned potential PET-OMat, relaxations of a supercell with a vacancy (95 atoms, 1 defect position): 2.5 min on 16 vCPUs (AMD EPYC).", "r²SCAN+U relaxation in a fixed cell (95 atoms, 9 k-points, spin-polarised, 14 steps): 45 min on 16 vCPUs (Intel Xeon).", "r²SCAN+U single point, 5 runs (spin-polarised): from 9 s (24 atoms, 64 k-points) to 3.0 min (95 atoms, 16 k-points) on 16 vCPUs (Intel Xeon), summing to 11 min.", "r²SCAN+U single point (24 atoms, 36 k-points, spin-polarised): 27 s on 4 vCPUs (Intel Xeon).", "r²SCAN+U single point (95 atoms, 9 k-points, spin-polarised): 7.8 min on 16 vCPUs (Intel Xeon).", "r²SCAN+U relaxation in a fixed cell, 9 runs (9 k-points, spin-polarised): from 2.3 min (95 atoms, 11 steps) to 13 min (95 atoms, 12 steps) on 16 vCPUs, summing to 71 min.", "Together these used 37 vCPU-hours.", "Its runs, timed or not, include those on the perfect crystal, but not any shared ones behind its element's energy."]}}